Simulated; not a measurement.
{"formula": "CaCu2", "space_group": "C2/m", "property": "electric field gradients and quadrupole couplings", "method": {"name": "r²SCAN", "program": "dft", "known_error": "In our tests on 74 crystals, 83 quadrupole couplings of various elements lay typically 10% from the measured ones, and within 25% four times in five, though small ones can be far off."}, "notes": ["The gradients are for atoms at rest. Vzz is the tensor's principal value of largest size. A coupling is the size of eQVzz/h, for the isotope's tabulated quadrupole moment Q (Stone, IAEA, INDC(NDS)-0833, 2021). A site's number counts its element's sites in the structure's order."], "caution": "Some of these results are doubtful; see the notes after them.", "values": {"sites": {"Ca": {"Vzz_1e21_V_per_m2": -2.14, "asymmetry": 0.71, "isotope": "43Ca", "quadrupole_coupling_size_MHz": 2.11, "highest_NQR_line_MHz": 0.428}, "Cu1": {"Vzz_1e21_V_per_m2": 4.91, "asymmetry": 0.33, "Vzz_axis": "at 80° to its shortest bond (to Cu)", "isotope": "63Cu", "quadrupole_coupling_size_MHz": 26.1, "highest_NQR_line_MHz": 13.3}, "Cu2": {"Vzz_1e21_V_per_m2": 5.33, "asymmetry": 0.59, "Vzz_axis": "at 84° to its shortest bond (to Cu)", "isotope": "63Cu", "quadrupole_coupling_size_MHz": 28.4, "highest_NQR_line_MHz": 15.0}}}, "structure": {"cell": {"a": 10.407, "b": 4.124, "c": 5.674, "beta": 108.8}, "sites": [["Ca", "4i", 0.1072, 0, 0.3078], ["Cu", "4i", 0.2196, 0, 0.8838], ["Cu", "4i", 0.3979, 0, 0.3024]], "relaxed_in": "r²SCAN", "starting_structure": "a calculated one from the Alexandria database"}, "ground_state": {"method": "r²SCAN", "program": "dft", "energy_above_hull_meV_per_atom": 33, "magnetic_order": "none"}, "notes_on_the_results": {"notes": ["By Löwdin's projections, Cu1's d orbitals hold 9.79 electrons, and dxy + dx²−y² − (dxz + dyz)/2 − dz² is −0.02, with z along the axis of Vzz; Cu2's d orbitals hold 9.79 electrons, and dxy + dx²−y² − (dxz + dyz)/2 − dz² is −0.02, with z along the axis of Vzz. These counts move charge from anions to cations, so they compare only between sites with like neighbours, and to about 0.03 electron. A positive imbalance makes Vzz more positive, but uneven p orbitals, which aren't counted, often outweigh it.", "At Ca, a coarser mesh of k-points may change the gradient by up to a quarter, or by 0.04 × 10²¹ V/m² where it is small.", "The remaining notes are on the crystal's structure and ground state.", "Another structure of this formula, one built by analogy with a form of EuCu₂, in space group Imma, lies 11 meV per atom below the crystal."]}, "run_times": {"this_property": ["r²SCAN single point with electric field gradients, 2 runs (6 atoms): 21 s (3,600 k-points) and 26 s (1,617 k-points) on 16 vCPUs.", "r²SCAN single point (6 atoms, 768 k-points): 54 s on 4 vCPUs (Intel Xeon).", "Together these used 16 vCPU-minutes."]}}